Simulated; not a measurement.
{"formula": "La2BiN", "space_group": "P4/nmm", "property": "surface energy and work function", "of": {"face": "(1 0 1)", "termination": "La, with N at 1.02 Å beneath it as cut"}, "method": {"name": "r²SCAN+rVV10 on a slab", "program": "dft", "known_error": "In our r²SCAN tests, work functions were 0.2 eV too low on average and up to 0.7 (37 faces of 16 crystals), and five elements' mean surface energies within 21% of measurement; compounds' are untested."}, "notes": ["The surface stress is rough: in our test on one face of a metal, it went from 0.8 to 1.9 N/m with the mesh and the thickness.", "The cut isn't flat, but goes round some atoms.", "The cut breaks 15.6 La–Bi (3.41 to 3.73 Å), 7.8 La–La (3.40 to 3.93 Å) and 3.9 La–N (2.55 Å) bonds per nm², for the two new faces together.", "The slab is bare and stoichiometric. A learned potential (PET-OMat) chose its cut and starting positions, from which r²SCAN+rVV10 relaxed it. A reconstruction may have been missed, and no other thickness was tried.", "The values leave out spin–orbit coupling."], "caution": "The crystal's structure or ground state is in some doubt; see the notes after the results.", "structure": {"origin_choice": 2, "cell": {"a": 4.81, "c": 9.498}, "sites": [["La", "2a", 0.75, 0.25, 0], ["La", "2c", 0.25, 0.25, 0.3269], ["Bi", "2c", 0.25, 0.25, 0.6995], ["N", "2c", 0.25, 0.25, 0.0884]], "relaxed_in": "r²SCAN+rVV10", "starting_structure": "a calculated one from the Materials Project", "slab": {"atoms": 24, "thickness_A": 12.9, "surface_cell": {"a": 4.81, "b": 10.65, "gamma": 90.0}}}, "values": {"surface_energy_J_per_m2": 1.18, "work_function_eV": 1.8, "tensile_surface_stress_averaged_over_directions_N_per_m": 0.5, "outer_atoms_move_out_from_slab_middle_A": {"La": -0.39}}, "ground_state": {"method": "r²SCAN+rVV10", "program": "dft", "energy_above_hull_meV_per_atom": 0, "magnetic_order": "none"}, "notes_on_the_results": {"notes": ["The slab has a gap of 0.20 eV, at whose middle the Fermi level is taken.", "Another cut of this face gives 1.17 J/m².", "The remaining notes are on the crystal's structure and ground state.", "The ground state's bands, in r²SCAN+rVV10, touch or overlap only slightly, and that functional can close a real gap.", "Spin–orbit coupling takes the ground state's density of states at the Fermi level from 0.06 to 0.10 per eV per atom."]}, "run_times": {"this_property": ["The learned potential PET-OMat, first guess at the structure, which DFT may not use (8 atoms): 8 s on 4 vCPUs (Intel Xeon).", "The learned potential PET-OMat, screening and relaxations of candidate slabs, 3 runs (at most 112 atoms): from 37 s (1 face) to 2.7 min (13 faces) on 16 vCPUs (AMD EPYC), summing to 4.0 min.", "r²SCAN+rVV10 relaxation in a fixed cell, 4 runs (cell with vacuum): from 25 s (16 atoms, 64 k-points, 4 steps) to 63 s (24 atoms, 32 k-points, 6 steps) on 16 vCPUs (AMD EPYC), summing to 3.2 min.", "r²SCAN+rVV10 single point, 7 runs: from 12 s (8 atoms, 1,008 k-points) to 70 s (24 atoms, 72 k-points, cell with vacuum) on 16 vCPUs (AMD EPYC), summing to 4.5 min.", "r²SCAN+rVV10 single point with band energies, 3 runs (24 atoms, 72 k-points, bands at 18 k-points, cell with vacuum): 54 s to 2.5 min each on 16 vCPUs, summing to 4.3 min.", "Together these used 4.3 vCPU-hours.", "These runs were for 4 cuts of its faces together."]}}